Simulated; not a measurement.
{"series": "Core levels after a step on several surfaces: first HfCp(NMe₂)₃ binds at X–H and loses NMe₂ as HNMe₂; and in this step NH₃ replaces the grafted group's NMe₂ with NH₂, releasing HNMe₂", "what_changes": "the surface", "about": "These values are gathered from the members' own records, and the series may have further members that aren't given here. A pair of members is compared in the methods that have both. The methods disagree on it if two put it in opposite orders, each by more than any stated margin, and it's otherwise too close to tell if one is within that margin. Signs are counted likewise. A percentage is null where the mean size is within the margin. Agreement between methods doesn't show that they're right.", "quantities": [{"quantity": "Hf 4f7/2 binding energy from the clean face's vacuum level, in eV", "methods_and_checks": ["Plane-wave PAW DFT in VASP 6.6.1, as the difference of total energies with and without a core hole, corrected on a surface for the hole's periodic images. Each functional takes the same structure, which r²SCAN+rVV10 in our DFT code relaxed, mostly from a learned potential's proposal. Each element's binding energies are tied to one measured line, so the functionals' agreement on their size shows little, and it's their changes between members that test them. The runs have a frozen core, and on our test molecules r²SCAN's 2p shifts of Al, Si, P and S were on average 6 to 7% larger than all-electron PySCF's, by up to 0.6 eV, and some metals' were off by as large a share or more. A small shift whose initial- and final-state parts nearly cancel can be off by a larger one. A member with unlike atoms of an element gives the sort that its note names. Unless the quantity names an element, that atom can be of another element from one member to the next, as the one that binds comes first. Outside metals each face has its own zero, its vacuum level, so a change of binding energy between faces includes that of their potentials, and spectra wouldn't show it as it stands. Members can differ in their site and coverage, and their own records have the known errors."], "members": [{"member": "α-cristobalite SiO₂(101) with 4.9 single silanols per nm²", "note": "4f7/2 of Hf in C7H13HfN2, bonded to 2 N and 5 C, and to O of the surface; its own record has a doubt; its sort is unchecked against measurements", "r²SCAN": 21.72, "HSE06": 21.66, "PBEsol": 21.42}, {"member": "β-Si₃N₄(0001) with 6.0 NH₂ and 6.0 NH per nm²", "note": "4f7/2 of Hf in C7H13HfN2, bonded to 2 N and 5 C, and to N of the surface; its sort is unchecked against measurements", "r²SCAN": 19.54, "HSE06": 19.47, "PBEsol": 19.25}], "agreement": {"margin": 0.1, "all methods": {"on_each_member's_sign": {"agree": 2, "disagree": 0}, "on_each_pair's_order": {"agree": 1, "disagree": 0}}, "HSE06 against r²SCAN": {"on_each_member's_sign": {"agree": 2, "disagree": 0}, "on_each_pair's_order": {"agree": 1, "disagree": 0}, "mean_difference": -0.065, "mean_absolute_difference_as_percent_of_the_mean_size": 0.3, "mean_absolute_difference_in_changes_between_members_as_percent_of_their_mean_size": 0.5}, "PBEsol against r²SCAN": {"on_each_member's_sign": {"agree": 2, "disagree": 0}, "on_each_pair's_order": {"agree": 1, "disagree": 0}, "mean_difference": -0.295, "mean_absolute_difference_as_percent_of_the_mean_size": 1.4, "mean_absolute_difference_in_changes_between_members_as_percent_of_their_mean_size": 0.5}}}, {"quantity": "N 1s binding energy from the clean face's vacuum level, in eV", "methods_and_checks": ["Plane-wave PAW DFT in VASP 6.6.1, as the difference of total energies with and without a core hole, corrected on a surface for the hole's periodic images. Each functional takes the same structure, which r²SCAN+rVV10 in our DFT code relaxed, mostly from a learned potential's proposal. Each element's binding energies are tied to one measured line, so the functionals' agreement on their size shows little, and it's their changes between members that test them. The runs have a frozen core, and on our test molecules r²SCAN's 2p shifts of Al, Si, P and S were on average 6 to 7% larger than all-electron PySCF's, by up to 0.6 eV, and some metals' were off by as large a share or more. A small shift whose initial- and final-state parts nearly cancel can be off by a larger one. A member with unlike atoms of an element gives the sort that its note names. Unless the quantity names an element, that atom can be of another element from one member to the next, as the one that binds comes first. Outside metals each face has its own zero, its vacuum level, so a change of binding energy between faces includes that of their potentials, and spectra wouldn't show it as it stands. Members can differ in their site and coverage, and their own records have the known errors."], "members": [{"member": "α-cristobalite SiO₂(101) with 4.9 single silanols per nm²", "note": "1s of N in C7H13HfN2, bonded to 2 H and Hf; its own record has a doubt; its sort is unchecked against measurements", "r²SCAN": 403.8, "HSE06": 403.82, "PBEsol": 403.85}, {"member": "β-Si₃N₄(0001) with 6.0 NH₂ and 6.0 NH per nm²", "note": "1s of N in C7H13HfN2, bonded to 2 H and Hf; its sort is unchecked against measurements", "r²SCAN": 401.38, "HSE06": 401.39, "PBEsol": 401.44}], "agreement": {"margin": 0.1, "all methods": {"on_each_member's_sign": {"agree": 2, "disagree": 0}, "on_each_pair's_order": {"agree": 1, "disagree": 0}}, "HSE06 against r²SCAN": {"on_each_member's_sign": {"agree": 2, "disagree": 0}, "on_each_pair's_order": {"agree": 1, "disagree": 0}, "mean_difference": 0.015, "mean_absolute_difference_as_percent_of_the_mean_size": 0.0, "mean_absolute_difference_in_changes_between_members_as_percent_of_their_mean_size": 0.4}, "PBEsol against r²SCAN": {"on_each_member's_sign": {"agree": 2, "disagree": 0}, "on_each_pair's_order": {"agree": 1, "disagree": 0}, "mean_difference": 0.055, "mean_absolute_difference_as_percent_of_the_mean_size": 0.0, "mean_absolute_difference_in_changes_between_members_as_percent_of_their_mean_size": 0.4}}}, {"quantity": "C 1s binding energy from the clean face's vacuum level, in eV", "methods_and_checks": ["Plane-wave PAW DFT in VASP 6.6.1, as the difference of total energies with and without a core hole, corrected on a surface for the hole's periodic images. Each functional takes the same structure, which r²SCAN+rVV10 in our DFT code relaxed, mostly from a learned potential's proposal. Each element's binding energies are tied to one measured line, so the functionals' agreement on their size shows little, and it's their changes between members that test them. The runs have a frozen core, and on our test molecules r²SCAN's 2p shifts of Al, Si, P and S were on average 6 to 7% larger than all-electron PySCF's, by up to 0.6 eV, and some metals' were off by as large a share or more. A small shift whose initial- and final-state parts nearly cancel can be off by a larger one. A member with unlike atoms of an element gives the sort that its note names. Unless the quantity names an element, that atom can be of another element from one member to the next, as the one that binds comes first. Outside metals each face has its own zero, its vacuum level, so a change of binding energy between faces includes that of their potentials, and spectra wouldn't show it as it stands. Members can differ in their site and coverage, and their own records have the known errors."], "members": [{"member": "α-cristobalite SiO₂(101) with 4.9 single silanols per nm²", "note": "1s of C in C7H13HfN2, bonded to 3 H and N; its own record has a doubt; its sort is unchecked against measurements", "r²SCAN": 291.2, "HSE06": 291.22, "PBEsol": 291.16}, {"member": "β-Si₃N₄(0001) with 6.0 NH₂ and 6.0 NH per nm²", "note": "1s of C in C7H13HfN2, bonded to H, 2 C and Hf; its sort is unchecked against measurements", "r²SCAN": 288.97, "HSE06": 289.07, "PBEsol": 289.01}], "agreement": {"margin": 0.1, "all methods": {"on_each_member's_sign": {"agree": 2, "disagree": 0}, "on_each_pair's_order": {"agree": 1, "disagree": 0}}, "HSE06 against r²SCAN": {"on_each_member's_sign": {"agree": 2, "disagree": 0}, "on_each_pair's_order": {"agree": 1, "disagree": 0}, "mean_difference": 0.06, "mean_absolute_difference_as_percent_of_the_mean_size": 0.0, "mean_absolute_difference_in_changes_between_members_as_percent_of_their_mean_size": 3.6}, "PBEsol against r²SCAN": {"on_each_member's_sign": {"agree": 2, "disagree": 0}, "on_each_pair's_order": {"agree": 1, "disagree": 0}, "mean_difference": 0.0, "mean_absolute_difference_as_percent_of_the_mean_size": 0.0, "mean_absolute_difference_in_changes_between_members_as_percent_of_their_mean_size": 3.6}}}, {"quantity": "shift from the substrate's own line, of a surface atom that the species has changed, in eV", "methods_and_checks": ["Plane-wave PAW DFT in VASP 6.6.1, as the difference of total energies with and without a core hole, corrected on a surface for the hole's periodic images. Each functional takes the same structure, which r²SCAN+rVV10 in our DFT code relaxed, mostly from a learned potential's proposal. Each element's binding energies are tied to one measured line, so the functionals' agreement on their size shows little, and it's their changes between members that test them. The runs have a frozen core, and on our test molecules r²SCAN's 2p shifts of Al, Si, P and S were on average 6 to 7% larger than all-electron PySCF's, by up to 0.6 eV, and some metals' were off by as large a share or more. A small shift whose initial- and final-state parts nearly cancel can be off by a larger one. A member with unlike atoms of an element gives the sort that its note names. Unless the quantity names an element, that atom can be of another element from one member to the next, as the one that binds comes first. Outside metals each face has its own zero, its vacuum level, so a change of binding energy between faces includes that of their potentials, and spectra wouldn't show it as it stands. Members can differ in their site and coverage, and their own records have the known errors."], "members": [{"member": "α-cristobalite SiO₂(101) with 4.9 single silanols per nm²", "note": "1s of surface O bonded to Si, and to Hf of the species; its own record has a doubt; its sort is unchecked against measurements", "r²SCAN": -1.22, "HSE06": -1.24, "PBEsol": -1.15}, {"member": "β-Si₃N₄(0001) with 6.0 NH₂ and 6.0 NH per nm²", "note": "1s of surface N bonded to H and Si, and to Hf of the species; its sort is unchecked against measurements", "r²SCAN": -0.07, "HSE06": -0.06, "PBEsol": -0.08}], "agreement": {"margin": 0.1, "all methods": {"on_each_member's_sign": {"agree": 1, "disagree": 0, "too_close_to_tell": 1}, "on_each_pair's_order": {"agree": 1, "disagree": 0}}, "HSE06 against r²SCAN": {"on_each_member's_sign": {"agree": 1, "disagree": 0, "too_close_to_tell": 1}, "on_each_pair's_order": {"agree": 1, "disagree": 0}, "mean_difference": -0.005, "mean_absolute_difference_as_percent_of_the_mean_size": 2.3, "mean_absolute_difference_in_changes_between_members_as_percent_of_their_mean_size": 2.6}, "PBEsol against r²SCAN": {"on_each_member's_sign": {"agree": 1, "disagree": 0, "too_close_to_tell": 1}, "on_each_pair's_order": {"agree": 1, "disagree": 0}, "mean_difference": 0.03, "mean_absolute_difference_as_percent_of_the_mean_size": 6.2, "mean_absolute_difference_in_changes_between_members_as_percent_of_their_mean_size": 7.0}}}]}